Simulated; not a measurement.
{"fragment": "Ru(PF3)", "formula": "RuPF3", "face": "Ru(0001)", "about": "Part of a network of reactions for the thermal atomic layer deposition of Ru on itself. The slab was cut from the crystal at rev-vdW-DF2's lattice (a = 2.711, c = 4.276 Å), and is 6.4 Å thick, with its lowest 50% of atoms held. In rev-vdW-DF2's tests of this slab with Cl, CO and an adatom, a finer k-mesh than the energies' moved an energy of adsorption by up to 0.01 eV (0.5%), a wider cell (where the site was the same) by 0.01 eV (0.6%), and more held layers by 0.07 eV (3.3%), where the percentages are of those energies' mean size.", "method": "Plane-wave PAW DFT. rev-vdW-DF2 made the structures and vibrations, from starts that learned potentials proposed, and r²SCAN+rVV10, optB88-vdW and RPBE are single points on those structures. optB88-vdW is close kin to rev-vdW-DF2, so their agreement shows little, and RPBE has no dispersion, so it binds large fragments too weakly. A star marks what is adsorbed. Each fragment is alone in its cell on a clean face, where a film that grows is crowded and rough. Energies are electronic, with no zero-point energy unless they say so. The slab is Ru64, with its lowest 32 atoms held, in a cell of 1.02 nm² by 25 Å, with a dipole correction. Its k-mesh is 2×2 shifted for structures and 3×3 shifted for energies, which are extrapolated from a Gaussian smearing of 0.2 eV. Each energy had a search for lower electronic states. rev-vdW-DF2's also tested for a magnet, and the other methods have spin only where it found one. Free molecules and solids were relaxed in rev-vdW-DF2 too, in cells and meshes of their own, and each method has one cutoff for them and the slab. Atoms count as bonded within 1.22 times the sum of their covalent radii plus 0.1 Å, and hollows of different stacking aren't told apart. Wavenumbers are with the slab held still, so by the reduced mass the stretch of a bond to one of its atoms is too low, by up to about half where that atom is much the lighter.", "search": "The learned potential PET-MAD relaxed 112 starts, which were made by docking it at random sites. It then tried 96 changes to the lowest. Another learned potential relaxed 144 more starts. DFT relaxed 6 of the proposed structures. Its state came from none of those searches' starts, but from a second search or a saddle's descent.", "known_errors": ["Against 9 binding energies of H, O and small molecules on Ru, Rh and Ir, derived from measurements, the mean absolute error was 0.33 eV (29% of the mean size) in rev-vdW-DF2, 0.49 (43%) in r²SCAN+rVV10, 0.33 (29%) in optB88-vdW and 0.29 (25%) in RPBE. In rev-vdW-DF2, all of them were too strong. RPBE's error is mostly that of NH₃ and two alkanes, which it binds too weakly or not at all. In rev-vdW-DF2, 7 differences between them of over 0.2 eV (0.61 on average) were 25% off, and 100% had the right sign. So rev-vdW-DF2 missed our pass mark (0.2 eV and 25%, with differences under 50% off and 85% right in sign). Trends between faces are barely tested. No measured case had a halogen, a precursor or a large ligand, or was on Mo or a compound.", "In all 26 whole reactions that were checked against tabulated enthalpies (of metal halides, carbonyls and RuO₄), all four methods put the way from the gaseous precursor to the film too far uphill, by a mean 1.6 to 1.9 eV a molecule (47% to 57% of the mean size). Their spread doesn't show this error, and how it's shared among the steps is unknown.", "A random 75 early fragments were searched again, about three times as hard and from another seed. In rev-vdW-DF2 that found a state over 0.1 eV lower (3% of a mean formation energy) in 6 of them, by at most 0.8 eV. The larger ones among them had had about 50 to 65 starts on PET-MAD, where later ones have 112."], "first_starts_that_became_something_else_on_PET-MAD": {"Ru(PF2)* + F*": 19, "Ru* + PF3*": 9, "Ru* + PF2* + F*": 3, "Ru(PF2)F*": 2, "others": 1}, "formation_energy_eV": {"reaction": "Ru(solid) + 3 HF(g) + PH3(g) → Ru(PF3)* + 3 H2(g)", "rev-vdW-DF2": -1.83, "r²SCAN+rVV10": -2.26, "optB88-vdW": -2.04, "RPBE": -0.86, "range": "1.40 eV, 80% of their mean size (0.43 eV without RPBE)", "signs": "agree"}, "in_rev-vdW-DF2": {"bonded": "Ru to 3 Ru; P to 1 Ru", "bonds_to_the_slab_Å": {"Ru1–Ru(s)": [2.37, 2.38, 2.38], "P3–Ru(s)": [2.19]}, "own_bonds_Å": {"F2–P3": 1.64, "P3–F4": 1.58, "P3–F5": 1.58}, "bader_charge_e": -0.09, "bader_charges_e": {"Ru1": 0.07, "F2": -0.8, "P3": 2.25, "F4": -0.8, "F5": -0.8}, "work_function_eV": {"clean": 5.3, "with_it": 5.11}, "d_band_centre_of_the_bonded_atoms_when_clean_eV": -1.46, "largest_move_of_a_slab_atom_Å": 0.18, "wavenumbers_cm-1": "25 50 57 114 121 186 197 206 216 339 349 487 655 799 801", "poses_and_their_eV_above_it_on_the_structures_mesh": [["Ru to 3 Ru; P to 1 Ru", 0.0], ["Ru to 3 Ru; P to 1 Ru", 0.45], ["Ru to 3 Ru", 0.5]], "structure_Å": "Ru1 0.00 0.00 1.71; F2 0.03 -2.02 3.25; P3 -0.01 -3.37 2.32; F4 -1.21 -4.04 3.11; F5 1.16 -4.10 3.11; Ru(s) -1.48 -0.87 0.06; Ru(s) 1.48 -0.86 0.06; Ru(s) 0.00 1.71 0.07; Ru(s) -0.01 -3.20 0.14"}, "notes_on_the_results": {"doubts": ["It has a ligand that touches its Ru only by another atom than the usual P, which is 3.43 Å away.", "It is 0.45 eV higher in rev-vdW-DF2 in the lowest pose found with no bond past the usual limit."]}, "run_times": ["a search for a fragment's poses with the learned potential PET-MAD (69 atoms): 763 s on 16 vCPUs (AMD EPYC).", "relaxations with a learned potential, and not DFT (69 atoms): 26 s on one shared H100.", "rev-vdW-DF2 relaxation of a slab, 7 runs (64 to 69 atoms): 29 to 310 s each on 16 vCPUs (AMD EPYC).", "rev-vdW-DF2 single point on a slab, with a search for lower electronic states, 3 runs (64 to 69 atoms): 18 to 789 s each on 16 vCPUs (AMD EPYC, Intel Xeon).", "r²SCAN+rVV10 single point on a slab, with a search for lower electronic states, 2 runs (64 to 69 atoms): 115 to 241 s each on 16 vCPUs (AMD EPYC, Intel Xeon).", "optB88-vdW single point on a slab, with a search for lower electronic states, 2 runs (64 to 69 atoms): 35 to 74 s each on 16 vCPUs (AMD EPYC).", "RPBE single point on a slab, with a search for lower electronic states, 2 runs (64 to 69 atoms): 31 to 39 s each on 16 vCPUs (AMD EPYC).", "rev-vdW-DF2 force constants of an adsorbate by finite differences in the DFT code (69 atoms): 371 s on 16 vCPUs (AMD EPYC)."]}